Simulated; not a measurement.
{"formula": "ScTiNb", "space_group": "P4/nmm", "property": "magnetic moments under pressure", "method": {"name": "r²SCAN, from cells of slightly less and more volume with the shape and atoms relaxed, at 0 K", "program": "dft", "known_error": "In our tests of r²SCAN on three strongly magnetic metals, the net moment's fall with pressure was within 12% of the measured one in two of them, but three times too small in YFe₂, and in 29 crystals whose d ln m/d ln V was 1 or more, another meta-GGA found no magnetic order in half, and typically differed by a factor of two in the rest."}, "notes": ["The remaining notes are on the crystal's structure and ground state.", "r²SCAN can give a metal moments that are too large, or that the real one lacks, and can choose the wrong order."], "caution": "The crystal's structure or ground state is in some doubt; see the notes after the results.", "structure": {"origin_choice": 2, "cell": {"a": 3.35, "c": 10.865}, "sites": [["Sc", "2c", 0.25, 0.25, 0.1123], ["Ti", "2c", 0.25, 0.25, 0.713], ["Nb", "2c", 0.25, 0.25, 0.4274]], "relaxed_in": "r²SCAN", "starting_structure": "a calculated one from the Alexandria database"}, "values": {"log_moment_slope_with_log_volume": 2.12, "hydrostatic_bulk_modulus_GPa": 86.7}, "ground_state": {"method": "r²SCAN", "program": "dft", "energy_above_hull_meV_per_atom": 62, "magnetic_order": "antiferromagnetic"}, "notes_on_the_results": {"notes": ["With 2% less and more volume (steps of 0.02 in ln V), and the shape and atoms relaxed, in the same magnetic order, the pressure changes by +1.79 and −1.67 GPa, which is a bulk modulus of 86.7 GPa. Each 1% of volume changes a by 0.31% and c by 0.37%.", "The integral of the spin density's size, which is 0.59 μB per atom, changes by −4.33% when squeezed and by +4.16% when stretched, so d ln m/d ln V is 2.12.", "The remaining notes are on the crystal's structure and ground state.", "In its magnetic order, a distortion strains the crystal by up to 0.4%, which is averaged out in the structure that is given."]}, "run_times": {"this_property": ["r²SCAN relaxation in a fixed cell, 6 runs (12 atoms, 384 k-points, spin-polarised): from 17 s (2 steps) to 45 s (4 steps) on 16 vCPUs (AMD EPYC), summing to 3.0 min."]}}